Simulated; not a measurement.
{"formula": "CuCoF4", "space_group": "Cmmm", "property": "Raman spectrum", "method": {"name": "harmonic modes at Γ, from force constants by displacements in r²SCAN+U", "program": "The DFT code, with our own scripts for the modes and their symmetries", "known_error": "In our tests on 11 magnets with a gap, ten of them with a U, half of 62 measured Raman lines were met within 1.2%, and nine in ten within 3.8%; none of those crystals had an imaginary mode at Γ."}, "notes": ["Only a few kinds of bond are examined in naming a mode's motion, so it may also stretch others.", "Scattering by magnons is left out.", "A negative frequency is an imaginary one.", "The remaining notes are on the crystal's structure and ground state.", "r²SCAN+U can choose the wrong magnetic order, or give one to a crystal that really has none."], "caution": "Some of these results are doubtful; see the notes after them.", "structure": {"cell": {"a": 6.597, "b": 6.375, "c": 3.243}, "sites": [["Cu", "2a", 0, 0, 0], ["Co", "2c", 0.5, 0, 0.5], ["F", "4h", 0.2002, 0, 0.5], ["F", "4i", 0, 0.2969, 0]], "relaxed_in": "r²SCAN+U (U = 2.3 eV on Co)", "starting_structure": "a calculated one from the Open Quantum Materials Database"}, "values": {"lines_allowed_by_symmetry": 6, "strongest_line_cm-1": null, "strongest_line_percent_of_area": null, "strongest_line_efficiency_1e-9_per_cm_per_sr": null, "total_efficiency_1e-9_per_cm_per_sr": null, "lines": [{"frequency_cm-1": -163, "symmetry": "B2g", "kinetic_energy_and_motion": "F 100%; stretches Cu–F"}, {"frequency_cm-1": 67, "symmetry": "B1g", "kinetic_energy_and_motion": "F 100%"}, {"frequency_cm-1": 249, "symmetry": "B1g", "kinetic_energy_and_motion": "F 100%"}, {"frequency_cm-1": 268, "symmetry": "B3g", "kinetic_energy_and_motion": "F 100%; stretches Co–F"}, {"frequency_cm-1": 397, "symmetry": "Ag", "kinetic_energy_and_motion": "F 100%; stretches Co–F and Cu–F"}, {"frequency_cm-1": 530, "symmetry": "Ag", "kinetic_energy_and_motion": "F 100%; stretches Cu–F and Co–F"}], "optical_modes_by_where_symmetry_allows_them": {"Raman": "2Ag + 2B1g + B2g + B3g", "infrared": "3B1u + 3B2u + 3B3u"}}, "ground_state": {"method": "r²SCAN+U", "program": "dft", "energy_above_hull_meV_per_atom": 19, "magnetic_order": "ferrimagnetic"}, "notes_on_the_results": {"notes": ["The lines' areas aren't calculated. The DFT code gives a magnet's only in a GGA, and in PBEsol without a U this one has no gap, or almost none.", "An imaginary frequency means that in r²SCAN+U the crystal would distort along that vibration. Moving the atoms along the vibration at 163i cm⁻¹ would lower the space group to C2/m.", "Its harmonic spectrum, by frozen waves, has a mode of 163i cm⁻¹ at Γ, so the crystal may distort at 0 K, and all of this is for the undistorted structure.", "The remaining notes are on the crystal's structure and ground state.", "The crystal has moments on Cu, which has no U, and in our tests on such compounds the gap in r²SCAN+U was typically a third of HSE06's."]}, "run_times": {"this_property": ["r²SCAN+U finite-difference Γ-point phonons with their ground state (6 atoms, 512 k-points, spin-polarised): 56 s on 16 vCPUs (AMD EPYC).", "PBEsol single point (6 atoms, 128 k-points, spin-polarised): 4 s on 4 vCPUs (AMD EPYC).", "Together these used 15 vCPU-minutes."]}}